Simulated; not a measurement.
{"material": "amorphous Zn₅₁In₃₇Ge₁₂ oxide", "family": "amorphous oxide semiconductors", "design": {"base": "Zn", "second": "In", "second_percent": 37, "third": "Ge", "third_percent": 12, "fourth": null, "fourth_percent": 0}, "nominal_atomic_percent": {"Ge": 5.21, "In": 16.05, "O": 56.62, "Zn": 22.13}, "method": "One cell of this glass, which learned potentials quenched from the melt and DFT then relaxed. One cell's values scatter about the glass's. Springs kept the hot anions from pairing. So fast a quench leaves more disorder than a real glass has, and the composition may really crystallise or unmix. VASP then calculated the cells in r²SCAN+rVV10 at one k-point, without spin. A cell counts as relaxed if no force is over 0.15 eV/Å. A learned potential proposes how the ions follow a strain or a field, and directions in which it slides are pinned. That can leave one cell's modulus a fifth too high. The moduli are Voigt's averages, an upper bound. Neighbours are counted within 1.32 times the cation's usual distance to its three nearest anions, and their means are over the cations. The mean bond length averages each kind of bond's median. The formation energy is from the elements' crystals and molecules, whose runs had their own cutoff and k-meshes, with no correction. The electrons' responses are plain r²SCAN's. The spectrum is of independent electrons on a finer mesh, with the empty bands raised by HSE06's shift. Tauc's line is fitted where α is 30,000 to 200,000 per cm, and no gap is given where it ends well below the cells' lowest transitions. The index is at 633 nm, from ε∞ in a finite field, with that spectrum's dispersion.", "check_against_measurements": {"summary": "Against measurements on dense films and bulk glasses of oxides and oxynitrides, this method's mean error, and its root-mean-square error in a change, were: density 1% low and 5% (45 cases); Young's modulus 18% low and 21% (29 cases); index 1% high and 3% (34 cases); dielectric constant κ 3% low and 37% (76 cases); Tauc gap 13% low and 23% (31 cases, and 1 with no value). Over amorphous materials of all sorts, they were 1% high and 2% for 50 bond lengths, and 1% high and 13% for 53 coordination numbers. No formation energy or thermal conductivity was compared.", "properties": {"density": {"bar": "met", "least_change_taken_as_resolved": "12%"}, "Young's modulus": {"bar": "missed, with an error in a change of 21% (23% among films), against a bar of 11% and 64% for predicting no change", "least_change_taken_as_resolved": "26%"}, "refractive index": {"bar": "missed, with an error in a change of 4.1% among films, against a bar of 3.5% and 19% for predicting no change", "least_change_taken_as_resolved": "7%"}, "dielectric constant κ": {"bar": "missed, with an error in a change of 37% (45% among films), against a bar of 15% and 90% for predicting no change", "least_change_taken_as_resolved": "57%"}, "mean bond length": {"bar": "missed, with an error in a change of 2.7% among films, against a bar of 2% and 22% for predicting no change", "least_change_taken_as_resolved": "4%"}, "mean coordination number": {"bar": "missed, with an error in a change of 13% (15% among films), against a bar of 10% and 69% for predicting no change", "least_change_taken_as_resolved": "17%"}}}, "atoms_in_the_cell": {"Ge": 5, "In": 16, "O": 56, "Zn": 22}, "density_g_per_cm3": 6.03, "youngs_modulus_gpa": 99.336, "mean_coordination": 4.791, "mean_bond_length_angstrom": 2.046, "formation_energy_ev_per_atom": -1.671, "bulk_modulus_gpa": 108.511, "shear_modulus_gpa": 36.861, "failures": [], "structure_from_the_learned_potential": {"cubic_cell_side_angstrom": 10.784, "positions_angstrom": {"Ge": [[3.118, 6.013, 8.71], [4.904, 9.951, 8.683], [7.889, 6.06, 7.307], [7.57, 1.188, 2.645], [4.59, 5.793, 1.977]], "In": [[9.145, 6.155, 1.17], [9.712, 10.622, 0.608], [9.97, 8.481, 6.407], [0.983, 2.617, 5.872], [8.005, 0.406, 8.208], [1.079, 10.571, 8.235], [2.354, 4.044, 3.403], [7.912, 8.097, 9.719], [1.539, 8.391, 2.703], [4.133, 2.834, 0.516], [4.296, 0.559, 3.001], [7.138, 5.954, 3.938], [4.4, 4.388, 6.424], [10.295, 5.677, 4.782], [9.243, 0.788, 5.417], [2.274, 10.346, 5.188]], "O": [[6.038, 7.513, 5.057], [5.295, 9.242, 7.146], [8.398, 5.919, 5.658], [3.447, 4.31, 8.463], [0.014, 7.676, 4.371], [7.853, 10.321, 2.032], [5.71, 9.115, 10.093], [1.306, 9.188, 6.681], [8.01, 7.493, 2.561], [0.61, 10.137, 10.176], [4.986, 7.526, 1.871], [6.08, 4.92, 2.258], [8.937, 1.808, 3.527], [5.758, 4.651, 4.901], [7.237, 0.416, 6.239], [0.422, 3.769, 9.112], [10.597, 9.633, 2.238], [1.644, 6.394, 9.579], [3.392, 6.507, 6.982], [9.777, 2.524, 6.482], [0.561, 6.885, 1.545], [2.674, 3.79, 5.461], [8.206, 10.146, 10.047], [8.85, 5.116, 8.382], [7.264, 6.474, 10.745], [8.728, 9.477, 4.975], [5.346, 2.692, 6.994], [2.506, 8.779, 0.762], [9.809, 10.435, 7.411], [8.08, 2.307, 9.052], [8.185, 7.811, 7.63], [2.401, 1.997, 10.48], [4.515, 0.632, 0.883], [6.193, 1.572, 3.685], [5.897, 0.629, 8.931], [0.202, 6.535, 6.794], [9.36, 4.107, 0.662], [5.836, 3.648, 10.245], [1.835, 1.493, 7.411], [3.212, 10.096, 9.037], [2.709, 8.301, 4.522], [7.149, 1.82, 1.07], [2.32, 10.522, 2.969], [5.522, 9.664, 3.583], [10.534, 1.595, 1.335], [9.864, 7.322, 10.138], [0.361, 3.872, 4.236], [3.895, 2.778, 2.639], [4.43, 6.838, 9.5], [3.886, 0.77, 5.075], [0.553, 0.797, 4.772], [9.007, 5.152, 3.147], [6.183, 5.794, 7.674], [1.169, 3.981, 1.68], [3.68, 5.05, 0.655], [3.392, 5.882, 3.262]], "Zn": [[6.126, 2.653, 8.632], [4.189, 8.162, 0.143], [10.66, 5.84, 8.756], [5.9, 5.544, 9.786], [0.606, 0.673, 2.802], [1.869, 7.35, 6.046], [7.77, 3.334, 0.038], [6.334, 0.215, 0.14], [2.161, 2.857, 8.725], [6.61, 8.751, 2.27], [5.552, 3.411, 3.515], [9.536, 3.262, 8.214], [4.49, 7.989, 3.955], [9.938, 3.447, 2.554], [0.459, 2.985, 0.14], [2.667, 10.758, 0.115], [6.72, 9.425, 5.298], [0.804, 8.141, 10.642], [1.722, 5.562, 0.757], [9.349, 8.658, 3.335], [5.225, 7.349, 6.856], [5.54, 1.244, 5.833]]}}, "structure_relaxed_by_dft": {"cubic_cell_side_angstrom": 10.768, "positions_angstrom": {"Ge": [[3.112, 6.007, 8.701], [4.895, 9.945, 8.669], [7.864, 6.04, 7.293], [7.559, 1.194, 2.65], [4.577, 5.787, 1.962]], "In": [[9.135, 6.143, 1.161], [9.695, 10.599, 0.616], [9.953, 8.459, 6.405], [0.987, 2.615, 5.87], [7.997, 0.399, 8.206], [1.087, 10.544, 8.235], [2.348, 4.036, 3.402], [7.878, 8.085, 9.708], [1.533, 8.369, 2.699], [4.133, 2.816, 0.514], [4.287, 0.563, 3.002], [7.129, 5.95, 3.92], [4.403, 4.399, 6.419], [10.277, 5.656, 4.772], [9.23, 0.781, 5.417], [2.268, 10.325, 5.187]], "O": [[6.036, 7.506, 5.045], [5.292, 9.234, 7.127], [8.381, 5.909, 5.643], [3.457, 4.302, 8.456], [0.018, 7.657, 4.369], [7.837, 10.312, 2.02], [5.712, 9.098, 10.072], [1.306, 9.161, 6.682], [7.998, 7.481, 2.544], [0.614, 10.126, 10.178], [4.977, 7.523, 1.873], [6.071, 4.911, 2.243], [8.929, 1.806, 3.536], [5.736, 4.674, 4.879], [7.238, 0.418, 6.24], [0.438, 3.772, 9.079], [10.584, 9.619, 2.241], [1.635, 6.401, 9.565], [3.383, 6.491, 6.966], [9.765, 2.519, 6.473], [0.541, 6.864, 1.546], [2.682, 3.779, 5.458], [8.187, 10.131, 10.045], [8.82, 5.096, 8.38], [7.251, 6.454, 10.737], [8.721, 9.461, 4.971], [5.364, 2.706, 6.958], [2.498, 8.746, 0.778], [9.799, 10.408, 7.42], [8.082, 2.292, 9.054], [8.158, 7.797, 7.616], [2.396, 1.989, 10.468], [4.516, 0.625, 0.884], [6.182, 1.577, 3.7], [5.888, 0.641, 8.921], [0.194, 6.508, 6.789], [9.362, 4.109, 0.636], [5.823, 3.636, 10.228], [1.843, 1.476, 7.395], [3.2, 10.071, 9.034], [2.703, 8.286, 4.51], [7.121, 1.847, 1.088], [2.319, 10.516, 2.953], [5.524, 9.667, 3.578], [10.503, 1.598, 1.329], [9.835, 7.318, 10.109], [0.36, 3.852, 4.228], [3.886, 2.769, 2.634], [4.429, 6.85, 9.47], [3.88, 0.759, 5.078], [0.552, 0.791, 4.773], [8.989, 5.135, 3.138], [6.154, 5.766, 7.658], [1.185, 3.966, 1.672], [3.68, 5.042, 0.628], [3.36, 5.884, 3.234]], "Zn": [[6.128, 2.66, 8.604], [4.182, 8.159, 0.14], [10.637, 5.825, 8.747], [5.878, 5.532, 9.78], [0.61, 0.69, 2.799], [1.865, 7.328, 6.028], [7.759, 3.344, 0.034], [6.34, 0.222, 0.145], [2.176, 2.843, 8.708], [6.596, 8.742, 2.263], [5.545, 3.413, 3.505], [9.527, 3.254, 8.204], [4.487, 7.991, 3.945], [9.927, 3.432, 2.538], [0.455, 2.988, 0.13], [2.65, 10.734, 0.143], [6.707, 9.416, 5.308], [0.794, 8.128, 10.628], [1.725, 5.56, 0.757], [9.329, 8.643, 3.331], [5.215, 7.345, 6.843], [5.551, 1.256, 5.799]]}}, "run_times": ["melt and quench on the learned potential PET-MAD-S 1.6 (with VASP's single points, to correct its pressure), 6 runs (99 to 102 atoms): 2,927 to 5,972 s each on 16 vCPUs (AMD EPYC).", "r²SCAN+rVV10 relaxation in VASP, 6 runs (99 to 102 atoms): 821 to 1,911 s each on 16 vCPUs (AMD EPYC, Intel Xeon).", "r²SCAN response to a field in VASP, 4 runs (99 to 102 atoms): 1,796 to 4,607 s each on 16 vCPUs (AMD EPYC, Intel Xeon).", "r²SCAN+rVV10 force constants in VASP, 4 runs (99 to 102 atoms): 1,504 to 1,792 s each on 16 vCPUs (AMD EPYC, Intel Xeon).", "r²SCAN+rVV10 elastic constants in VASP, 6 runs (99 to 102 atoms): 2,252 to 4,606 s each on 16 vCPUs (AMD EPYC, Intel Xeon).", "HSE06 levels in VASP, 4 runs (99 to 102 atoms): 251 to 565 s each on 16 vCPUs (AMD EPYC, Intel Xeon).", "r²SCAN optical spectrum in VASP, 4 runs (99 to 102 atoms): 1,524 to 1,970 s each on 16 vCPUs (AMD EPYC, Intel Xeon).", "r²SCAN response to a field in VASP (again, by damped steps, as the Born charges had missed their sum rule) (99 atoms): 4,898 s on 16 vCPUs (AMD EPYC)."]}